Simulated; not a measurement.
{"formula": "Ti2Pt2Au", "space_group": "P4/mbm", "property": "plasma frequency and Fermi velocity", "method": {"name": "r²SCAN", "program": "The DFT code and BoltzTraP2 26.3.1", "known_error": "In our tests on 28 metals, its plasma frequencies missed the measured ones by 13% in the median and were mostly too high, most of all in the magnets Fe and FeSn, at 1.7 and 2.6 times the measured."}, "notes": ["BoltzTraP2 interpolated the bands from 140 irreducible k-points. The sums over the Fermi surface are at 300 K, without spin–orbit coupling. The plasma frequency is Drude's, unscreened. All electrons are taken to have one mean free path λ, which isn't calculated. Correlations that make electrons heavier are left out."], "structure": {"cell": {"a": 7.472, "c": 2.928}, "sites": [["Ti", "4g", 0.1663, 0.6663, 0], ["Pt", "4h", 0.368, 0.868, 0.5], ["Au", "2b", 0, 0, 0.5]], "relaxed_in": "r²SCAN", "starting_structure": "a calculated one from the Alexandria database"}, "values": {"plasma_frequency_eV": 3.63, "rms_fermi_velocity_1e5_m_per_s": 3.46, "resistivity_times_mean_free_path_1e-16_ohm_m2": 14.4, "lowest_plasma_frequency_eV": 3.37, "highest_plasma_frequency_eV": 4.09, "resistivity_times_mean_free_path_along_best_axis_1e-16_ohm_m2": 10.6, "resistivity_times_mean_free_path_along_worst_axis_1e-16_ohm_m2": 17.6}, "ground_state": {"method": "r²SCAN", "program": "dft", "energy_above_hull_meV_per_atom": 53, "magnetic_order": "none"}, "notes_on_the_results": {"notes": ["The plasma frequency is 3.37 eV in the ab plane and 4.09 along c, with a root mean square of 3.63. On their own k-mesh, these sums have 0.69 states per eV and atom at the Fermi level.", "The resistivity times λ is 17.6 × 10⁻¹⁶ Ω m² in the ab plane and 10.6 along c, with a harmonic mean of 14.4."]}, "run_times": {"this_property": ["r²SCAN single point with band energies (10 atoms, 288 k-points, bands at 60 k-points): 19 s on 4 vCPUs (AMD EPYC).", "r²SCAN single point with band energies, 2 runs (10 atoms, 288 k-points): 6 s (bands at 140 k-points) and 14 s (bands at 320 k-points) on 16 vCPUs (AMD EPYC).", "BoltzTraP2, band interpolation and Boltzmann transport, 2 runs (10 atoms): 3 s (9 bands, 140 irreducible k-points) and 4 s (8 bands, 60 irreducible k-points) on 4 vCPUs (AMD EPYC).", "Together these used 7.1 vCPU-minutes."]}}